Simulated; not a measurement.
{"formula": "Li2TaNbO6", "space_group": "P4mm", "property": "Seebeck coefficient against doping and temperature", "of": {"carriers": "electrons"}, "method": {"name": "Boltzmann equation at a constant relaxation time, on HSE06's bands with spin–orbit coupling, as our own script fitted them to its levels and r²SCAN's", "program": "The DFT code and BoltzTraP2 26.3.1"}, "notes": ["BoltzTraP2 interpolated the bands from 274 k-points that symmetry leaves distinct, and misses further points near the edges by about 1 meV.", "Each mass is that of one parabolic band with as many electrons and the same conductivity or Seebeck coefficient.", "While one sign of carrier conducts, the coefficient depends on how the relaxation time changes with energy, and not on its length. The second set of values has scattering in proportion to the density of states, which in doped crystals missed measurements by more, nearly always falling short, and sometimes had the wrong sign.", "The highest power factor is sought among the dopings of 10¹⁷ to 10²¹ per cm³ that give the coefficient the carriers' own sign, and leave the Fermi level within 0.5 eV of the gap.", "Doping only moves the Fermi level in the static crystal's bands, which is crude at 10²¹ per cm³. Phonon drag and polarons are left out, and whether the crystal can be so doped or so heated isn't calculated.", "The remaining notes are on the crystal's structure and ground state.", "The gap in r²SCAN is typically 20 to 30% too narrow, by our tests."], "caution": "Some of these results are doubtful; see the notes after them.", "values": {"net_doping_per_cm3": [1e+18, 1e+19, 1e+20, 1e+21], "seebeck_coefficient_microvolt_per_K": {"300 K": [-537, -340, -156, -26], "600 K": [-613, -415, -220, -51], "900 K": [-652, -454, -256, -74]}, "seebeck_coefficient_with_scattering_by_density_of_states_microvolt_per_K": {"300 K": [-484, -291, -130, -22], "600 K": [-586, -389, -202, -45], "900 K": [-634, -436, -242, -65]}, "seebeck_coefficient_by_axis_microvolt_per_K": {"a": {"300 K": [-537, -341, -156, -26], "600 K": [-613, -415, -220, -51], "900 K": [-652, -454, -256, -74]}, "c": {"300 K": [-474, -277, -86, -3], "600 K": [-536, -338, -142, -10], "900 K": [-574, -375, -178, -25]}}, "conductivity_over_relaxation_time_1e18_per_ohm_m_s": {"300 K": [0.054, 0.54, 5.4, 48], "600 K": [0.053, 0.53, 5.2, 48], "900 K": [0.051, 0.51, 5.1, 47]}, "conductivity_over_relaxation_time_by_axis_1e18_per_ohm_m_s": {"a": {"300 K": [0.081, 0.81, 8.0, 72], "600 K": [0.079, 0.79, 7.8, 71], "900 K": [0.077, 0.77, 7.6, 70]}, "c": {"300 K": [0.00091, 0.0088, 0.06, 0.1], "600 K": [0.0005, 0.0049, 0.039, 0.1], "900 K": [0.00034, 0.0033, 0.029, 0.1]}}, "fermi_level_above_the_conduction_band_bottom_eV": {"300 K": [-0.09, -0.03, 0.04, 0.3], "600 K": [-0.24, -0.12, 0.01, 0.29], "900 K": [-0.41, -0.23, -0.04, 0.29]}, "conductivity_mass_in_electron_masses": {"300 K": [0.52, 0.52, 0.53, 0.59], "600 K": [0.53, 0.54, 0.54, 0.59], "900 K": [0.55, 0.55, 0.55, 0.6]}, "seebeck_mass_in_electron_masses": {"300 K": [1.4, 1.4, 1.4, 0.86], "600 K": [1.3, 1.3, 1.2, 0.86], "900 K": [1.1, 1.1, 1.1, 0.85]}, "highest_power_factor_over_relaxation_time_1e10_W_per_m_K2_s": {"300 K": 13, "600 K": 27, "900 K": 41}, "doping_at_that_power_factor_per_cm3": {"300 K": 1e+20, "600 K": 2e+20, "900 K": 3e+20}, "seebeck_coefficient_at_that_power_factor_microvolt_per_K": {"300 K": -150, "600 K": -163, "900 K": -166}, "gap_of_these_bands_eV": 3.56}, "structure": {"cell": {"a": 5.526, "c": 4.07}, "sites": [["Li", "2c", 0.5, 0, 0], ["Ta", "1a", 0, 0, 0.2643], ["Nb", "1b", 0.5, 0.5, 0.2705], ["O", "1a", 0, 0, 0.7101], ["O", "1b", 0.5, 0.5, 0.7084], ["O", "4d", 0.25, 0.25, 0.1854]], "relaxed_in": "r²SCAN", "starting_structure": "a calculated one from the Alexandria database"}, "ground_state": {"method": "r²SCAN", "program": "dft", "energy_above_hull_meV_per_atom": 91, "magnetic_order": "none"}, "notes_on_the_results": {"notes": ["The bands are r²SCAN's, corrected by a fit to HSE06's own levels at 50 k-points. Near the edges the fit misses a point that is left out of it by about 2 meV, on average.", "The bands have a gap of 3.56 eV, against a gap of 2.55 eV in r²SCAN with spin–orbit coupling.", "Within 0.3 eV of their bottom, the conduction bands have minima at Γ (one valley).", "The values without an axis are for grains of all orientations side by side. It can conduct under 5% as well along c as it does at best, so the coefficient there is of little use."], "on_the_method": {"known_error": "In our only tests with gaps over 1 eV in r²SCAN, on three oxides and TiCoSb, whose gaps reach 2.2 eV, it fell short of all 14 measured coefficients, typically by a third."}}, "run_times": {"this_property": ["r²SCAN+SOC single point with band energies, 3 runs (10 atoms, 72 k-points): from 11 s (bands at 42 k-points) to 26 s (bands at 138 k-points) on 16 vCPUs (AMD EPYC), summing to 60 s.", "r²SCAN+SOC single point with band energies, 2 runs (10 atoms, 72 k-points): 16 s (bands at 12 k-points) and 20 s (bands at 9 k-points) on 4 vCPUs (AMD EPYC).", "Gaussian-process model of a hybrid's correction to the bands, 3 runs: 2 to 3 s each on 4 vCPUs (Intel Xeon), summing to 7 s.", "HSE06+SOC single point with band energies, 2 runs (10 atoms, 54 k-points, light settings): 2.0 min (bands at 17 k-points) and 2.1 min (bands at 21 k-points) on 16 vCPUs (AMD EPYC).", "BoltzTraP2, band interpolation and Boltzmann transport (10 atoms, 12 bands, 274 irreducible k-points): 7 s on 4 vCPUs (Intel Xeon).", "BoltzTraP2, band interpolation and search for valleys (10 atoms, 12 bands, 274 irreducible k-points): 3 s on 4 vCPUs (Intel Xeon).", "Together these used 85 vCPU-minutes."]}}